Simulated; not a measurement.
{"material": "amorphous Al₅₇Ca₄₃ oxide", "nominal_atomic_percent": {"Al": 24.95, "Ca": 18.82, "O": 56.24}, "how_its_cells_were_made": "The learned potential PET-MAD-S 1.6 cooled 6 melts of about 99 atoms (starting temperature 3400 to 4000 K) at 74 to 87 K/ps, with its pressure corrected to DFT's, to 45% of their starting temperature, and then to 300 K in a few ps. VASP, in r²SCAN+rVV10 without spin, then relaxed each glass's atoms and volume at 0 K. Springs kept the hot anions from pairing. So fast a quench leaves more disorder than a real glass has, and the composition may really crystallise or unmix.", "cell": "Number 1 of 6. One cell's values scatter about the glass's.", "atoms_in_the_cell": {"Al": 24, "Ca": 18, "O": 54}, "structure": {"method": "A learned potential's quench, last relaxed in r²SCAN+rVV10 by our DFT code.", "cubic_cell_side_angstrom": 10.953, "positions_angstrom": {"Al": [[6.46, 4.98, 6.01], [9.24, 3.85, 5.7], [4.54, 10.5, 7.92], [8.75, 8.55, 1.88], [0.35, 4.42, 3.35], [0.36, 8.26, 7.11], [2.39, 2.06, 6.8], [0.96, 2.2, 9.55], [4.62, 7.16, 4.62], [9.62, 1.86, 7.86], [1.55, 6.8, 5.03], [7.58, 5.4, 1.48], [7.5, 0.8, 8.61], [4.52, 4.42, 0.74], [3.07, 7.35, 7.4], [7.95, 9.12, 9.93], [10.81, 9.24, 4.23], [4.9, 9.6, 10.86], [7.21, 3.22, 3.75], [10.73, 7.91, 10.29], [1.1, 1.17, 3.9], [5.84, 9.81, 5.23], [8.69, 9.69, 6.79], [10.3, 4.87, 0.16]], "Ca": [[0.31, 5.03, 8.11], [6.95, 4.15, 9.55], [2.94, 10.19, 5.21], [5.58, 7.56, 1.87], [5.5, 2.2, 6.36], [3.68, 4.26, 4.08], [6.3, 7.54, 7.61], [3.76, 4.55, 8.25], [4.68, 1.17, 2.79], [2.12, 6.8, 2.05], [7.3, 0.7, 0.95], [2.2, 10.23, 1.23], [4.1, 1.49, 9.98], [8.64, 6.45, 4.23], [2.97, 7.18, 10.2], [1.54, 10.35, 8.84], [8.38, 0.42, 4.01], [1.85, 3.29, 1.13]], "O": [[8.64, 0.45, 7.24], [10.61, 6.2, 10.02], [0.2, 3.53, 10.34], [0.35, 6.72, 6.3], [8.09, 8.77, 8.18], [4.81, 3.54, 10.15], [6.02, 6.61, 5.52], [8.56, 4.71, 0.22], [5.8, 0.76, 8.27], [10.93, 1.07, 8.68], [0.94, 2.77, 3.18], [1.49, 1.18, 5.6], [2.08, 8.83, 7.14], [8.18, 5.18, 6.16], [8.3, 2.55, 4.99], [5.22, 0.46, 4.95], [6.35, 8.67, 10.53], [9.21, 8.52, 0.1], [1.66, 5.48, 3.9], [7.97, 10.85, 9.98], [7.79, 4.65, 3.0], [8.17, 2.4, 8.79], [7.57, 9.61, 5.43], [0.21, 5.02, 1.7], [10.72, 10.93, 3.75], [3.23, 6.83, 5.71], [6.91, 1.83, 2.77], [3.24, 0.63, 7.47], [3.87, 9.96, 9.46], [2.0, 2.94, 8.33], [4.96, 8.79, 4.1], [5.96, 5.41, 0.81], [3.51, 3.23, 6.15], [4.01, 3.25, 2.0], [10.2, 3.26, 7.02], [5.04, 9.32, 6.76], [1.44, 8.41, 4.24], [7.93, 10.03, 2.21], [5.88, 3.81, 4.79], [5.06, 0.23, 0.68], [3.03, 5.35, 0.52], [1.18, 8.39, 0.28], [10.25, 9.22, 6.02], [10.88, 8.7, 8.73], [7.79, 7.08, 2.03], [9.85, 8.22, 3.21], [2.51, 0.36, 3.15], [4.42, 7.09, 8.45], [3.85, 8.6, 0.91], [2.12, 6.18, 8.29], [1.94, 1.23, 10.69], [4.21, 6.32, 3.18], [5.91, 4.45, 7.56], [10.1, 4.73, 4.49]]}}, "density": {"method": "The volume that VASP's r²SCAN+rVV10 gave after the learned potential's quench.", "known_error": "It was 4% from the measured density (root mean square) in 45 oxide glasses and dense films.", "g_per_cm3": 2.82}, "thermal_conductivity": {"method": "Calculated by the harmonic theory of Allen and Feldman, in r²SCAN+rVV10 without spin, by our plane-wave PAW DFT code. That relaxed the cell's atoms again at its volume, to 0.003 eV/Å, and found its force constants by perturbation theory, at 500 eV and Γ. They were interpolated to 4×4×4 wavevectors, with the long-ranged forces of the Born charges. A mode's diffusivity sums its couplings to the others by the heat flux, and we gave that sum's delta function a Gaussian's standard deviation of 1.2 meV, which is four spacings of the lower half of the modes. The modes have Bose–Einstein statistics, and the structure is frozen at every temperature. Anharmonicity, the long free paths of sound waves, any electrons' heat and a film's interfaces are left out.", "known_error": "It usually reads low, and it failed its check on films. For about 55 bulk oxide glasses at room temperature, it gave a median 0.8 of the measured value, and 0.65 to 1.1 for eight in ten. About a quarter of those were measured as diffusivities, which we multiplied by our own heat capacities. For 19 oxide and nitride films the median was 0.8 too, but that range was 0.5 to 1.6, and it predicted the changes between one laboratory's films no better than assuming none. In–Zn and In–Ga–Zn oxides read 0.45 to 0.75, and no oxide of Hf or Zr could be checked. Other temperatures are nearly unchecked, and the cold values can be much lower still, as Si₃N₄'s was at 100 K.", "at_300_k_w_per_m_k": 1.07, "along_x_y_and_z_at_300_k_w_per_m_k": [1.06, 1.06, 1.1], "by_temperature_w_per_m_k": {"100 K": 0.535, "150 K": 0.757, "200 K": 0.904, "250 K": 1.0, "300 K": 1.07, "400 K": 1.16, "500 K": 1.21, "600 K": 1.24}}, "dielectric_response": {"method": "Perturbation theory in r²SCAN+rVV10 by our DFT code, on a shifted 2×2×2 mesh, with the ions' part from the harmonic modes at Γ. One soft mode can dominate that part in a cell.", "known_error": "These weren't themselves checked against measurements. In 356 oxide cells both constants were a median 2% above those of a method in VASP, whose static constant erred by about 25% against measured oxides. That one was 1.6 to 1.8 times too high for five of nine films with much La or Zr, and only 0.4 to 0.6 of the four highest measured constants, those of Nb₂O₅, SrTa₂O₆, LaLuO₃ and a bismuth borate.", "electronic_dielectric_constant": 2.79, "static_dielectric_constant": 9.48, "mean_born_charges_e": {"Al": 2.5, "Ca": 2.28, "O": -1.87}}, "run_times": ["r²SCAN+rVV10 relaxation, perturbation theory with a field and Allen–Feldman sums in our DFT code (96 atoms): 398 s on 16 vCPUs (AMD EPYC)."]}